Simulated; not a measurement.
{"formula": "Y2VO5", "space_group": "C2/c", "property": "magnetic ground state among collinear orders", "method": {"name": "r²SCAN+U (U = 1 eV on V)", "program": "dft", "known_error": "On oxides and halides with a U in our tests, it told rightly whether a magnet has a net moment or is an antiferromagnet in 158 of 184, missed measured ordered moments by 0.3 μB on average, and gave an order to 10 of 11 that really have none. Its competing phases and elements may have used any of our builds. Put on one zero, their energies agreed within 0.13 meV per atom in nine of ten, but about one magnetic run in fifty ended in another state."}, "notes": ["The moments are spins alone, and a site's is that within a sphere whose radius is about 0.4 of its atom's shortest bond.", "A crystal with this formula and space group has been made, but this one began from another, predicted structure, and needn't have the same arrangement of atoms.", "A U can give moments to a compound with one d electron that really has none, as it does the metal SrVO₃, and VO₂, whose ions really pair."], "caution": "Some of these results are doubtful; see the notes after them.", "structure": {"cell": {"a": 15.083, "b": 6.828, "c": 10.261, "beta": 121.76}, "sites": [["Y", "8f", 0.0326, 0.2396, 0.4558], ["Y", "8f", 0.1339, 0.1418, 0.8328], ["V", "8f", 0.1856, 0.4037, 0.3102], ["O", "8f", 0.0202, 0.1036, 0.903], ["O", "8f", 0.0781, 0.485, 0.6473], ["O", "8f", 0.1115, 0.191, 0.3084], ["O", "8f", 0.194, 0.1595, 0.6675], ["O", "8f", 0.2064, 0.4299, 0.9577]], "relaxed_in": "r²SCAN+U (U = 1 eV on V)", "starting_structure": "a calculated one from the Open Quantum Materials Database"}, "values": {"magnetic_order": "ferromagnetic", "kind_of_order_is_decided_in_this_method": false, "net_moment_μB_per_formula_unit": 1.0, "magnetisation_T": 0.1, "site_moments_μB": {"V": 0.71}, "list_of_orders": [{"order": "spins opposed in none of the V–V pairs at 3.92 Å, none at 4.41 Å and all at 5.06 Å", "energy_meV_per_magnetic_atom": -0.4}, {"order": "spins opposed in none of the V–V pairs at 3.92 Å, all at 4.41 Å and none at 5.06 Å", "energy_meV_per_magnetic_atom": -0.1}, {"order": "parallel spins", "energy_meV_per_magnetic_atom": 0}, {"order": "spins opposed in none of the V–V pairs at 3.92 Å, all at 4.41 Å and all at 5.06 Å", "energy_meV_per_magnetic_atom": 0.0}, {"order": "spins opposed in all of the V–V pairs at 3.92 Å, all at 4.41 Å and all at 5.06 Å", "energy_meV_per_magnetic_atom": 0.3}]}, "ground_state": {"method": "r²SCAN+U", "program": "dft", "energy_above_hull_meV_per_atom": 68}, "notes_on_the_results": {"notes": ["By their coarse meshes of k-points, the list's energies can be several meV off.", "The lowest orders that were compared lie within 1 meV per magnetic atom of each other, so in this method the crystal would order only below about 10 K, if at all, unless other pairs of spins couple more strongly.", "The magnetic order is undecided, since the lowest states are too close to rank with confidence. One of them has opposed spins and no net moment, and the values are for another.", "No state is clearly lower than this one, of those found from 11 collinear starts. The list's distances and energies, per V, are from rougher runs with fewer k-points, on the structure relaxed from parallel spins. With the full k-points, and relaxed only where that promised a gain, the best other state lies 0.4 meV per V lower. That is so slight that parallel spins are shown by convention. The gap depends on the order: in r²SCAN+U and on the same k-points, another state, with opposed spins and no net moment, has a gap that is 0.10 eV wider. The list leaves out further states, from +0.1 up.", "The electrons with a U may settle in several states, and this is the lowest that a search found in this cell."]}}